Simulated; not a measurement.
{"title": "A matched pair for the selective deposition of Mo: MoO₂(acac)₂, with no inhibitor, on TiSi₂(001) and on Si₃N₄", "precursor": "MoO₂(acac)₂ [bis(acetylacetonato)dioxomolybdenum]", "co-reactant": "H₂ [hydrogen]", "series": ["Selective deposition: MoO₂(acac)₂ [bis(acetylacetonato)dioxomolybdenum], with no inhibitor, on two surfaces. The first is each member in turn, and the second is amorphous Si₃N₄ with 4.3 NH₂ and 4.3 NH per nm²"], "method": "Plane-wave PAW DFT, on periodic slabs. Learned potentials quenched any glass and proposed the poses and paths, and r²SCAN+rVV10 refined the lowest, so it gives the structures, bond lengths and charges. The other functionals' energies are single points on those structures, with hybrids only where the slab has a gap. A lower pose or path may exist, and only a few sorts of first reaction were searched.", "known_errors": "Such calculations failed our test of whether they predict a measured selectivity. A kinetic rule, which we fixed beforehand, turned their energies into a call of growth on one surface, on the other, or with no selectivity. It was right for 22 of 50 published cases (44%), where always saying “no selectivity” is right for 25. Of the 25 selective cases it got 6 and had 3 backwards, and it called 9 of the other 25 selective. Where all the functionals agreed it was right for 19 of 38. On 24 further cases it got 11, as does that same guess. This tests the slabs, the energies and that rule together, and says nothing of any one energy's accuracy. The simpler comparisons of rates that are given here weren't tested themselves, and neither they nor the methods' agreement should be read as a forecast of whether or where a film grows. Each surface is one small, ideal patch, which is taken to stay as it is. A rate is that of the most reactive site that was found, however scarce, so a face with few such sites can seem as reactive as one with many. Steps, grain boundaries, dirt, later reactions, the precursor's decomposition in the gas and the growth of nuclei are left out, so a ratio of first steps' rates isn't a film's selectivity. This method's transition states missed our check against measurements: r²SCAN+rVV10 put 18 of 19, mostly of small molecules on silicon and metals, lower against the gas than experiments do, and was off by 0.38 eV on average (76% of their mean size, or 3.7 decades in a rate at 250 °C), and rev-vdW-DF2 by 0.30 eV (59%). A second check judged r²SCAN+rVV10's mean errors by pass marks that we fixed beforehand. Its measurements are mostly of small molecules, and its desorptions mostly of weakly bound ones, near 200 K. The 55 free-energy barriers to desorption from metals were 22% off, mostly too high, which passes, but is no better than guessing one value for all (rev-vdW-DF2 was 30% off, mostly too low, and misses). Without Au and Ag r²SCAN+rVV10's error is 32%, which would miss. The 31 on bare oxides and graphite were 18% off, which passes (rev-vdW-DF2 was 29% off, and misses). The 20 prefactors of desorption were 1.5 decades off, mostly too high, which only just passes, but is no better than guessing one value for all. The 16 free-energy barriers to a first reaction on metals were 26% off, mostly too low, which misses (rev-vdW-DF2 was 26% off, mostly too low, and misses). The 14 free-energy barriers to a layer's decomposition on metals were 51% off, mostly too high, which misses, and is no better than guessing one value for all (rev-vdW-DF2 was 50% off, and misses). The worst was four times too high, in a perfect layer that left its fragments no free site, and 3 more layers gave no value. The 10 chances that a precursor reacts at a collision were 4.2 decades off, too high in 8, which misses, and is no better than guessing one value for all (rev-vdW-DF2 was 4.0 decades off, too high in 8, and misses). About half of those references are our estimates from the dose that saturates a face, whereas the calculation is for its best site. The 12 chances that H₂ or CH₄ reacts at a collision with a metal were 1.6 decades off, too high in 12, which passes (rev-vdW-DF2 was 1.0 decades off, too high in 10, and passes). The 43 full layers' densities were 27% off, which misses. On metals the outcome was right for 42 of 43 molecules that react on heating, and 18 of 27 that leave whole, which misses. Another 5 of its slowest cases hadn't ended. No rate was checked for a precursor of Mo, Ru or Hf, on a native oxide, or for any precursor on a layer. The TiSi₂(001) slab isn't in its lowest form. The values here count from the slab as it was prepared, unless they say otherwise. We didn't test whether a state has taken a lower form. The Si₃N₄ slab isn't in its lowest form. The values here count from the slab as it was prepared, unless they say otherwise.", "definitions": "Energies are electronic ones, in eV, with no zero-point term. A binding energy, a top and a reaction energy count from the surface and the molecule apart, and are negative where they lie lower. A reaction's top is its highest saddle, or what stands in for one, and its products may lie higher still. Its barrier is that top above the whole molecule's bound state, as it's given. No barrier was searched between that state and the gas or a path's start, so the desorption barrier is taken as the binding's size. A reaction's values are those of the site where its path was followed, and its product may lie lower at another. A table of the fastest reaction's rates takes each method's own fastest at each temperature. A star marks what is bound to the surface, and ·H a molecule or ligand that has taken up a hydrogen.", "rates": {"about": "Rates are by transition-state theory, from each named method's energies on r²SCAN+rVV10's structures, with a value for each temperature. The spread is the range of the methods' logarithms. rev-vdW-DF2 and optB88-vdW are close kin, so their agreement shows little. Gases are ideal, with their translation, rigid rotation, symmetry number and spin. Calculated vibrations are r²SCAN+rVV10's harmonic ones, of the whole molecule and of the surface's light atoms that it engages. A small imaginary one counts as real, and any under 50 cm⁻¹ is raised to that. Estimated vibrations come from a rule of ours, which turns a gas's rigid motions into soft vibrations and is fitted to calculated ones, so their prefactors are only typical ones. On 919 calculated states, most of them outside that fit, it misses the free energy's thermal part by 12% on average (about 13-fold in a rate at 280 °C), and by far more with bulky ligands, so it's shifted to match a like calculated state where there is one. Where H₂ meets a precursor's fragment, the estimate for a top or an added product is instead the median of the like calculated ones, which misses those by 7% on average. Every site is taken to cover 0.2 nm², to match the calculated one, to ignore its neighbours and to trap each molecule that strikes it while it's empty. Desorption follows from that by detailed balance. “At once” marks a constant over kT/h, about 10¹³ s⁻¹, where this theory fails and no spread is given. A reaction's rate is how fast an unreacted site is converted for good, if that were its only reaction. A product can fall back until its by-product leaves, or until a further step uses it up, which is assumed to take a second. Only the time that a site spends unreacted is counted, so a rate can exceed that step's. An H atom that splits off an arriving molecule on a metal is assumed not to return. The rate includes the wait for a molecule, so it can't exceed the collisions, and methods that all reach that limit may still differ on the barrier. Tunnelling, other conformers and a weakly bound molecule's free gliding are left out, so the spread isn't the whole error. These are single steps on an ideal face, and not rates of growth.", "celsius": [150, 250, 350], "pressures_Pa": {"precursor": 10, "co-reactant": 100}}, "surfaces": {"TiSi₂(001)": {"is": "bare C54-TiSi₂(001)", "note": "This four-layer slab takes a slight (2×1) distortion, which is calculated and not a measured one.", "work_function_eV": {"r²SCAN+rVV10": 3.84}}, "Si₃N₄": {"is": "amorphous Si₃N₄ with 4.3 NH₂ and 4.3 NH per nm²", "note": "This is one patch of 1.2 nm² of one glass, whose sites differ from each other and from other patches'. Its top has tetrahedra that share an edge, which may be unusually reactive.", "slab's_band_edges_from_the_vacuum_eV": {"r²SCAN+rVV10": {"highest_filled": -4.53, "lowest_empty": -0.76}, "HSE06-D3(BJ)": {"highest_filled": -5.15, "lowest_empty": -0.75}}}}, "precursor_on_the_clean_surfaces": {"TiSi₂(001)": {"cell": "1.57 nm², 96 atoms before the gas, 3×3 k-points and 540 eV", "doubts": ["Some of these results are doubtful; see the notes after them."], "whole_molecule": {"held_by": "3 bonds between its O and the face's Ti, 2 bonds between its O and the face's Si, 1 bond between its C and the face's Si, 1 bond between its Mo and the face's Si and 1 bond between its C and the face's Ti", "shortest_distances_Å": {"its O to the face's Ti": 1.89, "its O to the face's Si": 1.7, "its C to the face's Si": 1.98}, "its_most_stretched_bond": "Mo–O, by 20%", "bader_charge_of_the_bound_molecule_e": -3.19, "binding_energy_eV": {"r²SCAN+rVV10": -4.74, "rev-vdW-DF2": -4.19, "optB88-vdW": -4.32, "spread": "0.55 eV (12%)"}, "vibrations": "calculated", "desorption": {"log10_prefactor_per_second_at_250_C": 22.4, "log10_rate_constant_per_second": {"r²SCAN+rVV10": [-33.8, -23.1, -15.8], "rev-vdW-DF2": [-27.2, -17.7, -11.3], "optB88-vdW": [-28.8, -19.0, -12.4], "spread": [6.6, 5.4, 4.5]}}}, "fastest_reaction_by_r²SCAN+rVV10_at_250_C": {"equation": "MoO₂(acac)₂ → MoO(acac)₂* + O*, with further changes of bonds", "doubts": ["Some of these results are doubtful; see the notes after them."], "sort": "scission of its Mo–O bond", "lengths_at_its_top_Å": {"Mo–O, parting": 2.67}, "bader_charge_of_the_gas's_atoms_at_its_end_e": -2.64, "barrier_eV": "Its top lies below the bound state that is given.", "top_eV": {"r²SCAN+rVV10": -5.74, "rev-vdW-DF2": -5.21, "optB88-vdW": -5.49, "spread": "0.53 eV (9%)"}, "reaction_energy_eV": {"r²SCAN+rVV10": -6.27, "rev-vdW-DF2": -5.69, "optB88-vdW": -5.99, "spread": "0.58 eV (9%)"}, "vibrations": "calculated", "notes_on_the_results": {"doubts": ["One of its bonds parts where no saddle was located, so its saddle is that of another stage.", "Bonds other than its own changed too, and the energies include that."]}}, "log10_rate_of_the_fastest_reaction_per_site_per_second": {"r²SCAN+rVV10": [4.2, 4.1, 4.1], "rev-vdW-DF2": [4.2, 4.1, 4.1], "optB88-vdW": [4.2, 4.1, 4.1], "spread": [0.0, 0.0, 0.0]}, "notes_on_the_results": {"doubts": ["The face has rearranged under the bound molecule, in that 1 of its Si–Si bonds parted. The binding includes that, and no barrier to it was searched for.", "One of its paths starts from a minimum at about -5.8 eV in r²SCAN+rVV10, which lies below the bound molecule but wasn't counted as whole. A molecule that settles there is held more firmly, and may face higher barriers, than is given."]}}, "Si₃N₄": {"cell": "2.33 nm², 210 atoms before the gas, 1×1 k-points and 540 eV", "doubts": ["Some of these results are doubtful; see the notes after them."], "whole_molecule": {"held_by": "1 hydrogen bond between its O and the face's H", "shortest_distances_Å": {"its O to the face's H": 2.16}, "bader_charge_of_the_bound_molecule_e": -0.04, "binding_energy_eV": {"r²SCAN+rVV10": -1.21, "rev-vdW-DF2": -1.01, "optB88-vdW": -1.36, "HSE06-D3(BJ)": -1.36, "spread": "0.35 eV (29%)"}, "vibrations": "calculated", "desorption": {"log10_prefactor_per_second_at_250_C": 19.5, "log10_rate_constant_per_second": {"r²SCAN+rVV10": [6.3, 8.9, 10.6], "rev-vdW-DF2": [8.6, 10.7, 12.1], "optB88-vdW": [4.5, 7.4, 9.3], "HSE06-D3(BJ)": [4.5, 7.4, 9.3], "spread": [4.1, 3.3, 2.8]}}}, "fastest_reaction_by_r²SCAN+rVV10_at_250_C": {"equation": "N–H* + MoO₂(acac)₂ → N–MoO₂(acac)* + Hacac", "doubts": ["Some of these results are doubtful; see the notes after them."], "sort": "exchange of its acac with the face's N–H", "lengths_at_its_top_Å": {"N–H, parting": 1.5, "H–O, forming": 1.1, "Mo–N, forming": 2.06}, "barrier_eV": {"r²SCAN+rVV10": 0.72, "rev-vdW-DF2": 0.68, "optB88-vdW": 0.71, "HSE06-D3(BJ)": 0.66, "spread": "0.06 eV (8%)"}, "top_eV": {"r²SCAN+rVV10": -0.49, "rev-vdW-DF2": -0.33, "optB88-vdW": -0.65, "HSE06-D3(BJ)": -0.7, "ωB97M-V": -0.49, "spread": "0.37 eV (76%)"}, "reaction_energy_with_the_by_product_in_the_gas_eV": {"r²SCAN+rVV10": -0.03, "rev-vdW-DF2": -0.05, "optB88-vdW": -0.16, "HSE06-D3(BJ)": -0.38, "ωB97M-V": -0.02, "spread": "0.36 eV"}, "the_same_with_the_product_settled_to_a_lower_form_which_the_rates_do_not_use_eV": {"r²SCAN+rVV10": -0.21, "rev-vdW-DF2": -0.21, "optB88-vdW": -0.33, "HSE06-D3(BJ)": -0.59, "ωB97M-V": -0.25, "spread": "0.38 eV (181%)"}, "desorption_barrier_of_the_by_product_eV": {"r²SCAN+rVV10": 0.81, "rev-vdW-DF2": 0.62, "optB88-vdW": 0.84, "HSE06-D3(BJ)": 0.69, "ωB97M-V": 0.86, "spread": "0.24 eV (30%)"}, "vibrations": "calculated", "log10_prefactor_per_second_at_250_C": 12.6, "notes_on_the_results": {"doubts": ["Another proposed path, which might be lower, came to nothing in DFT."]}}, "log10_rate_of_the_fastest_reaction_per_site_per_second": {"r²SCAN+rVV10": [3.0, 1.9, 1.1], "rev-vdW-DF2": [1.2, 0.4, -0.2], "optB88-vdW": [4.0, 3.3, 2.4], "HSE06-D3(BJ)": [4.1, 3.7, 2.8], "spread": [2.9, 3.3, 3.0]}, "other_reactions": [{"equation": "N–H* + MoO₂(acac)₂ → N–MoO(OH)(acac)₂*", "doubts": ["Some of these results are doubtful; see the notes after them."], "r²SCAN+rVV10": {"top_eV": -0.32, "reaction_energy_eV": -0.7}, "notes_on_the_results": {"doubts": ["At 250 °C its product mostly falls back.", "Its reaction energy is that of a lower form of the product, to which no way was calculated."]}}], "notes_on_the_results": {"doubts": ["D3's coefficients for Mo switch near these structures, by a step of about 0.13 eV for each such atom, so HSE06-D3(BJ)'s values are less sure."]}}}, "co_reactant_on_the_clean_surface": {"TiSi₂(001)": {"cell": "1.57 nm², 96 atoms before the gas, 3×3 k-points and 510 eV", "whole_molecule": {"held_by": "no bond or hydrogen bond, going by distances", "shortest_distances_Å": {"its H to the face's Ti": 2.03}, "its_most_stretched_bond": "H–H, by 6%", "bader_charge_of_the_bound_molecule_e": -0.09, "binding_energy_eV": {"r²SCAN+rVV10": -0.43, "rev-vdW-DF2": -0.39, "optB88-vdW": -0.37, "spread": "0.06 eV (14%)"}, "vibrations": "calculated", "desorption": {"log10_prefactor_per_second_at_250_C": 14.7, "log10_rate_constant_per_second": {"r²SCAN+rVV10": [10.8, 11.5, 12.0], "rev-vdW-DF2": [11.2, 11.9, 12.3], "optB88-vdW": [11.5, 12.1, 12.5], "spread": [0.7, 0.6, 0.5]}}}, "fastest_reaction_by_r²SCAN+rVV10_at_250_C": {"equation": "H₂ → H* + H*", "doubts": ["Some of these results are doubtful; see the notes after them."], "sort": "scission of its H–H bond", "lengths_at_its_top_Å": {"H–H, parting": 1.29}, "bader_charge_of_the_gas's_atoms_at_its_end_e": -1.39, "barrier_eV": {"r²SCAN+rVV10": 0.38, "rev-vdW-DF2": 0.41, "optB88-vdW": 0.44, "spread": "0.06 eV (16%)"}, "top_eV": {"r²SCAN+rVV10": -0.05, "rev-vdW-DF2": 0.02, "optB88-vdW": 0.07, "spread": "0.12 eV"}, "reaction_energy_eV": {"r²SCAN+rVV10": -0.54, "rev-vdW-DF2": -0.45, "optB88-vdW": -0.41, "spread": "0.13 eV (24%)"}, "vibrations": "calculated", "log10_prefactor_per_second_at_250_C": 12.5, "notes_on_the_results": {"doubts": ["By r²SCAN+rVV10 at 250 °C its H could return within a second, so its rate holds only if that H is carried off."]}}, "log10_rate_of_the_fastest_reaction_per_site_per_second": {"r²SCAN+rVV10": [4.7, 4.5, 4.4], "rev-vdW-DF2": [3.8, 3.8, 3.8], "optB88-vdW": [3.2, 3.3, 3.4], "spread": [1.5, 1.2, 1.0]}}}, "co_reactant_on_what_the_precursor_leaves_at_250_C": {"Si₃N₄": {"the_fragment": "It's the product of N–H* + MoO₂(acac)₂ → N–MoO₂(acac)* + Hacac. The fragment is taken as given. By r²SCAN+rVV10 at 250 °C and 10 Pa it forms at 10^1.9 s⁻¹ for each site. That first reaction has doubts of its own. An atom that is called the face's may be the fragment's.", "cell": "2.33 nm², 226 atoms before the gas, 1×1 k-points and 540 eV", "whole_molecule": {"held_by": "no bond or hydrogen bond, going by distances", "shortest_distances_Å": {"its H to the face's N": 2.73}, "bader_charge_of_the_bound_molecule_e": -0.01, "binding_energy_eV": {"r²SCAN+rVV10": -0.07, "rev-vdW-DF2": -0.06, "optB88-vdW": -0.09, "HSE06-D3(BJ)": -0.08, "ωB97M-V": -0.08, "spread": "0.03 eV"}, "vibrations": "calculated", "desorption": {"log10_rate_constant_per_second": {"r²SCAN+rVV10": ["at once", "at once", "at once"], "rev-vdW-DF2": ["at once", "at once", "at once"], "optB88-vdW": ["at once", "at once", "at once"], "HSE06-D3(BJ)": ["at once", "at once", "at once"], "ωB97M-V": ["at once", "at once", "at once"]}}}, "fastest_reaction_by_r²SCAN+rVV10_at_250_C": {"equation": "MoO₂(acac)* + H₂ → MoHO₂* + Hacac", "sort": "transfer of its hydrogen to the fragment's acac", "lengths_at_its_top_Å": {"H–H, parting": 0.94, "H–O, forming": 1.29, "Mo–H, forming": 1.92}, "barrier_eV": {"r²SCAN+rVV10": 1.35, "rev-vdW-DF2": 1.3, "optB88-vdW": 1.36, "HSE06-D3(BJ)": 1.35, "ωB97M-V": 1.52, "spread": "0.22 eV (16%)"}, "top_eV": {"r²SCAN+rVV10": 1.28, "rev-vdW-DF2": 1.24, "optB88-vdW": 1.28, "HSE06-D3(BJ)": 1.27, "ωB97M-V": 1.44, "spread": "0.20 eV (16%)"}, "reaction_energy_with_the_by_product_in_the_gas_eV": {"r²SCAN+rVV10": 1.28, "rev-vdW-DF2": 1.13, "optB88-vdW": 1.38, "HSE06-D3(BJ)": 1.12, "ωB97M-V": 1.2, "spread": "0.26 eV (20%)"}, "desorption_barrier_of_the_by_product_eV": {"r²SCAN+rVV10": 0.21, "rev-vdW-DF2": 0.07, "optB88-vdW": 0.29, "HSE06-D3(BJ)": 0.15, "ωB97M-V": 0.17, "spread": "0.22 eV (105%)"}, "vibrations": "calculated", "log10_prefactor_per_second_at_250_C": 10.8}, "log10_rate_of_the_fastest_reaction_per_site_per_second": {"r²SCAN+rVV10": [-12.2, -9.2, -7.2], "rev-vdW-DF2": [-11.8, -8.9, -6.9], "optB88-vdW": [-12.2, -9.2, -7.2], "HSE06-D3(BJ)": [-12.1, -9.1, -7.1], "ωB97M-V": [-14.2, -10.8, -8.5], "spread": [2.4, 1.9, 1.6]}, "other_reactions": [{"equation": "MoO₂(acac)* + H₂ → MoHO(OH)(acac)*", "r²SCAN+rVV10": {"top_eV": 1.42, "reaction_energy_eV": 0.31}, "notes_on_the_results": {"doubts": ["At 250 °C its product mostly falls back."]}}]}}, "comparison": {"about": "These are calculated steps on ideal slabs, and no forecast of whether or where a film grows, even where the methods agree. A rule that we built on such steps called 22 of 50 published cases of selective deposition rightly (44%), where always saying “no selectivity” gets 25. What follows comes from the same states as the rates above. The precursor's uptake is how often an empty site gains it for at least a second. Where the bound molecule stays that long, every collision is assumed to count, less any that a calculated saddle before that state turns back. Otherwise it's the collisions times the chance of its likeliest reaction that leaves its central atom there. It has a range where a product can fall back or carry that atom off, or where the whole molecule, if it ignored its neighbours, would fill most sites but leaves within a second, as the further step that uses that state up takes a second or no time. Where r²SCAN+rVV10 has a by-product leave within that second, its calculated exit is the further step, and gives no range.", "log10_of_the_precursor's_uptake_on_TiSi₂(001)_over_that_on_Si₃N₄": {"r²SCAN+rVV10": [1.2, 2.2, 3.0], "rev-vdW-DF2": [3.0, 3.8, 4.2], "optB88-vdW": [0.1, 0.8, 1.7], "spread": [2.9, 3.0, 2.5]}, "at_250_C": "By r²SCAN+rVV10, on TiSi₂(001) the precursor binds by 4.7 eV and stays, and is assumed to be taken up at every collision, which is an upper limit, as any barrier on its way in is left out. On TiSi₂(001) the face has to rearrange to reach its bound state. On Si₃N₄ the precursor is taken up by reacting (N–H* + MoO₂(acac)₂ → N–MoO₂(acac)* + Hacac), at about 10^2 s⁻¹. On Si₃N₄ that reaction may have an easier way than the one that is given, so the rate may be too low. Its calculated uptake is at least tenfold faster on TiSi₂(001) by r²SCAN+rVV10 and rev-vdW-DF2, but within tenfold on the two by optB88-vdW. It's over 1 s⁻¹ on both by all 3 methods."}, "run_times": {"about": "Measured hours of all the calculations that this pair draws on, most of which other records share. A card is a GPU.", "programs": ["dft", "dft", "PET-MAD-S 1.6.0", "dft-python", "simple-dftd3 1.7"], "r²SCAN+rVV10": {"core_hours": 1845.26}, "rev-vdW-DF2": {"core_hours": 46.51}, "optB88-vdW": {"core_hours": 70.51}, "HSE06-D3(BJ)": {"core_hours": 60.22, "card_hours": 0.01}, "ωB97M-V": {"core_hours": 353.61, "card_hours": 0.01}, "searches, and other runs": {"core_hours": 425.47, "card_hours": 0.25}}}